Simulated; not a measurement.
{"material": "amorphous Zr₀.₇Al₀.₃O₁.₅₉N₀.₁₈ on GaN", "family": "amorphous insulators on GaN and silicon carbide", "design": {"channel": "GaN", "host": "Zr", "guest": "Al", "share": 0.3, "nitrogen": 0.1}, "what": "one cell of amorphous Zr₀.₇Al₀.₃O₁.₅₉N₀.₁₈", "formula": "Al12Zr28N8O62", "method": "Quenched from the melt with the learned potential PET-MAD, which also gave the vibrations, and relaxed with its cell in r²SCAN (our DFT code). The gap with vibrations is from one snapshot, so its difference from the gap at rest is noisy. A gap is at Γ. It passes over one filled level for every 20 anions, and up to as many empty ones that are spread over fewer than ten atoms. The optical permittivity is from r²SCAN in VASP.", "check_against_measurements": {"summary": "Barriers for holes were compared with 18 photoemission values from three groups, mostly of simple oxides on GaN. A change of insulator within one group's values was 0.63 eV off, against 1.03 eV for predicting no change, but among the metal oxides alone it was hardly better than predicting no change. Barriers for electrons failed the same check (1.6 eV off, no better than no change), and oxynitrides, the interface's own dipole and the other properties are unchecked.", "properties": {"barrier for holes": {"bar": "missed, with an error in a change of 0.63 eV, where 0.5 was allowed and predicting no change gives 1.03", "least_change_taken_as_resolved": "0.65 eV"}}, "failed": {"barrier for electrons": "an error in a change of 1.63 eV, against a bar of 0.50 and 1.60 for predicting no change"}}, "known_limit": "Against 12 measured cases on GaN and SiC, ten of this method's conduction edges were within about 0.8 eV, as often high as low. MgO's was about 3 eV too low, and that of an oxide of Al and Ti 1.5 eV too high. So a change in the barrier for electrons between insulators was no better than predicting none.", "caveats": ["By our own rule, a cell is partly crystallised if its cations' strongest Bragg peak is over half a perfect crystal's. Glassy ones have 0.15 to 0.4 of it, and some lie between.", "The hybrid's gaps of these glasses can miss those of real films by about 2 eV either way. Silica's is 9.9 eV against a measured 8.9 (Afanas'ev and Stesmans, 2000), and MgO's barriers on GaN are 2.3 eV for holes and 0.1 for electrons, against a measured 1.2 and 2.8 (Supardan and colleagues, 2019)."], "quench_ps": 14.1, "partly_crystallised": false, "density_g_cm3": 4.654, "optical_permittivity_zz": 4.25, "gap_ev": {"r2scan": 3.657, "hse06": 4.556, "dielectric_dependent_pbe0": 5.189, "dielectric_dependent_pbe0_with_vibrations": 4.868}, "cations": {"Al": {"anions_around": 4.583, "median_bond_angstrom": 1.817}, "Zr": {"anions_around": 6.286, "median_bond_angstrom": 2.141}}, "largest_force_left_ev_angstrom": 0.046, "structure_from_learned_potential": {"lattice_angstrom": [[11.255, 0.0, 0.0], [0.0, 11.255, 0.0], [0.0, 0.0, 11.255]], "sites_fractional": [["Zr", 0.1668, 0.7589, 0.2902], ["O", 0.1715, 0.4148, 0.5313], ["O", 0.7397, 0.8285, 0.699], ["Zr", 0.9204, 0.6412, 0.3305], ["Al", 0.0146, 0.4061, 0.5164], ["Zr", 0.0932, 0.6444, 0.7884], ["O", 0.89, 0.3888, 0.8527], ["Zr", 0.0699, 0.0088, 0.755], ["Zr", 0.3715, 0.5154, 0.3028], ["O", 0.3121, 0.4855, 0.1189], ["Al", 0.1823, 0.5718, 0.5325], ["O", 0.5405, 0.9404, 0.1176], ["O", 0.5784, 0.6432, 0.735], ["Al", 0.6457, 0.6564, 0.3648], ["Zr", 0.4205, 0.6586, 0.6204], ["Al", 0.8963, 0.4795, 0.724], ["O", 0.0812, 0.0584, 0.5732], ["O", 0.8335, 0.1486, 0.4997], ["Zr", 0.4186, 0.9405, 0.7411], ["O", 0.5178, 0.6973, 0.0872], ["O", 0.3937, 0.8572, 0.5692], ["O", 0.3345, 0.6945, 0.2576], ["N", 0.7406, 0.7909, 0.9798], ["Zr", 0.7504, 0.9974, 0.6206], ["O", 0.9874, 0.7117, 0.9607], ["O", 0.2227, 0.3897, 0.3007], ["Al", 0.2223, 0.3024, 0.4327], ["O", 0.3857, 0.3115, 0.4596], ["O", 0.4403, 0.5438, 0.8969], ["O", 0.8766, 0.2116, 0.0016], ["O", 0.4463, 0.3336, 0.2415], ["O", 0.6239, 0.3133, 0.9061], ["N", 0.0899, 0.4963, 0.9119], ["O", 0.4407, 0.0618, 0.4885], ["Zr", 0.7666, 0.084, 0.3273], ["Zr", 0.4077, 0.7272, 0.9392], ["O", 0.9474, 0.4638, 0.381], ["O", 0.4127, 0.9411, 0.3067], ["O", 0.3299, 0.8426, 0.0796], ["O", 0.5687, 0.2942, 0.6826], ["Zr", 0.0392, 0.3153, 0.9514], ["O", 0.7598, 0.6446, 0.2372], ["O", 0.0474, 0.2698, 0.4265], ["N", 0.3442, 0.1337, 0.1558], ["Zr", 0.6834, 0.6392, 0.0713], ["Zr", 0.743, 0.2993, 0.5938], ["O", 0.2634, 0.0236, 0.6914], ["O", 0.9547, 0.8118, 0.3229], ["Zr", 0.383, 0.0123, 0.0325], ["O", 0.0782, 0.8276, 0.7911], ["Al", 0.4291, 0.3335, 0.6064], ["O", 0.9592, 0.9625, 0.9417], ["O", 0.1858, 0.8784, 0.4141], ["Al", 0.8524, 0.0574, 0.0129], ["O", 0.6723, 0.4427, 0.1314], ["O", 0.5785, 0.0119, 0.6953], ["Zr", 0.2601, 0.004, 0.5041], ["O", 0.2313, 0.6334, 0.6689], ["O", 0.8384, 0.0014, 0.1624], ["N", 0.2308, 0.6849, 0.9334], ["O", 0.2429, 0.1474, 0.3948], ["N", 0.2431, 0.3095, 0.9578], ["O", 0.6048, 0.1636, 0.2959], ["Zr", 0.5251, 0.893, 0.442], ["N", 0.9272, 0.4458, 0.0946], ["O", 0.7354, 0.4765, 0.6798], ["O", 0.7024, 0.5328, 0.9247], ["O", 0.5691, 0.7791, 0.303], ["O", 0.8062, 0.2648, 0.2559], ["Zr", 0.6121, 0.1566, 0.8229], ["Zr", 0.723, 0.6668, 0.6341], ["Zr", 0.5783, 0.4688, 0.7957], ["Zr", 0.9643, 0.341, 0.2437], ["O", 0.0522, 0.6367, 0.1871], ["O", 0.904, 0.9667, 0.7141], ["Al", 0.0156, 0.5782, 0.0443], ["Zr", 0.4241, 0.1452, 0.3254], ["O", 0.0998, 0.6461, 0.4194], ["Al", 0.9921, 0.1302, 0.4691], ["O", 0.8798, 0.6472, 0.7591], ["Al", 0.9689, 0.9389, 0.2358], ["O", 0.5714, 0.7082, 0.5149], ["O", 0.4996, 0.8917, 0.905], ["O", 0.7802, 0.6467, 0.4611], ["Al", 0.6321, 0.9085, 0.9958], ["Zr", 0.778, 0.3742, 0.9999], ["O", 0.0224, 0.5379, 0.6355], ["Zr", 0.6236, 0.3552, 0.2784], ["O", 0.6727, 0.3536, 0.4489], ["N", 0.6962, 0.964, 0.4477], ["O", 0.3219, 0.2712, 0.6975], ["O", 0.4494, 0.4813, 0.6556], ["O", 0.9113, 0.351, 0.618], ["O", 0.0806, 0.1811, 0.822], ["O", 0.7531, 0.1583, 0.7143], ["Zr", 0.2745, 0.4929, 0.9503], ["O", 0.7042, 0.0437, 0.9452], ["O", 0.3316, 0.5852, 0.4682], ["O", 0.0867, 0.2631, 0.1322], ["Zr", 0.2675, 0.1817, 0.8307], ["Zr", 0.8682, 0.814, 0.8516], ["Al", 0.4534, 0.8161, 0.1989], ["O", 0.5519, 0.5298, 0.3286], ["O", 0.9616, 0.0591, 0.3351], ["O", 0.4394, 0.1111, 0.8706], ["Zr", 0.2689, 0.2963, 0.1444], ["O", 0.3878, 0.767, 0.7648], ["N", 0.2304, 0.9943, 0.9162], ["O", 0.0981, 0.889, 0.1603], ["Zr", 0.1435, 0.8499, 0.9859]]}, "structure_after_r2scan": {"lattice_angstrom": [[11.227, 0.13, -0.044], [0.13, 11.293, -0.033], [-0.044, -0.033, 11.209]], "sites_fractional": [["Zr", 0.1637, 0.7557, 0.2921], ["O", 0.1724, 0.4145, 0.5309], ["O", 0.7408, 0.8292, 0.7013], ["Zr", 0.9186, 0.6438, 0.3352], ["Al", 0.0147, 0.4067, 0.5168], ["Zr", 0.0909, 0.6436, 0.7884], ["O", 0.89, 0.3881, 0.852], ["Zr", 0.0728, 0.0081, 0.7556], ["Zr", 0.371, 0.5147, 0.3006], ["O", 0.3112, 0.4849, 0.1186], ["Al", 0.1811, 0.5706, 0.5331], ["O", 0.539, 0.9386, 0.1175], ["O", 0.5753, 0.646, 0.7363], ["Al", 0.6443, 0.6536, 0.3666], ["Zr", 0.4169, 0.6607, 0.6188], ["Al", 0.8962, 0.4792, 0.7247], ["O", 0.0827, 0.0572, 0.5725], ["O", 0.835, 0.148, 0.5001], ["Zr", 0.4214, 0.9404, 0.7397], ["O", 0.5187, 0.6969, 0.086], ["O", 0.394, 0.8586, 0.5674], ["O", 0.3334, 0.6944, 0.2556], ["N", 0.7424, 0.7892, 0.9811], ["Zr", 0.7528, 0.9969, 0.6215], ["O", 0.9902, 0.7133, 0.9622], ["O", 0.2229, 0.3904, 0.3008], ["Al", 0.2235, 0.3022, 0.4319], ["O", 0.387, 0.3081, 0.46], ["O", 0.4399, 0.5418, 0.8961], ["O", 0.8775, 0.2117, 0.0026], ["O", 0.446, 0.3342, 0.2404], ["O", 0.6238, 0.3136, 0.9053], ["N", 0.0886, 0.4976, 0.9139], ["O", 0.4431, 0.061, 0.489], ["Zr", 0.7675, 0.0843, 0.3281], ["Zr", 0.4085, 0.7256, 0.9355], ["O", 0.948, 0.4654, 0.3807], ["O", 0.4117, 0.9417, 0.3074], ["O", 0.3308, 0.8427, 0.0766], ["O", 0.5697, 0.2948, 0.6818], ["Zr", 0.0393, 0.3156, 0.9521], ["O", 0.7582, 0.641, 0.2401], ["O", 0.0477, 0.2696, 0.4265], ["N", 0.3475, 0.1342, 0.1555], ["Zr", 0.6853, 0.6393, 0.0719], ["Zr", 0.7452, 0.2987, 0.595], ["O", 0.267, 0.0289, 0.6901], ["O", 0.952, 0.8134, 0.3226], ["Zr", 0.3817, 0.0116, 0.0312], ["O", 0.0786, 0.8265, 0.7923], ["Al", 0.4301, 0.3359, 0.6061], ["O", 0.9593, 0.9638, 0.9428], ["O", 0.1852, 0.8787, 0.4121], ["Al", 0.8516, 0.0595, 0.0132], ["O", 0.6701, 0.4423, 0.1307], ["O", 0.5804, 0.0117, 0.6953], ["Zr", 0.2611, 0.0036, 0.5009], ["O", 0.2297, 0.6325, 0.6692], ["O", 0.8378, 0.003, 0.1624], ["N", 0.232, 0.6836, 0.9323], ["O", 0.2435, 0.1476, 0.3942], ["N", 0.2417, 0.3088, 0.9582], ["O", 0.6059, 0.1647, 0.2941], ["Zr", 0.5278, 0.8925, 0.4421], ["N", 0.9253, 0.4469, 0.094], ["O", 0.7353, 0.4779, 0.6798], ["O", 0.701, 0.5326, 0.9243], ["O", 0.5678, 0.7772, 0.3033], ["O", 0.8065, 0.2663, 0.2551], ["Zr", 0.6104, 0.1577, 0.8209], ["Zr", 0.7208, 0.6678, 0.6374], ["Zr", 0.5782, 0.4697, 0.7947], ["Zr", 0.9633, 0.3417, 0.2438], ["O", 0.0492, 0.6351, 0.1898], ["O", 0.9069, 0.9654, 0.7142], ["Al", 0.0129, 0.5785, 0.0463], ["Zr", 0.427, 0.1438, 0.3261], ["O", 0.0958, 0.6481, 0.4234], ["Al", 0.9934, 0.1312, 0.4684], ["O", 0.88, 0.646, 0.7617], ["Al", 0.9691, 0.9386, 0.2357], ["O", 0.5701, 0.7068, 0.515], ["O", 0.5022, 0.8887, 0.9025], ["O", 0.7794, 0.6465, 0.4643], ["Al", 0.6324, 0.9089, 0.9962], ["Zr", 0.7772, 0.3743, 0.9992], ["O", 0.0216, 0.5359, 0.6362], ["Zr", 0.6235, 0.3552, 0.2777], ["O", 0.6719, 0.3512, 0.4502], ["N", 0.6982, 0.9641, 0.4471], ["O", 0.3253, 0.2783, 0.7008], ["O", 0.4509, 0.4835, 0.6524], ["O", 0.9127, 0.3509, 0.6175], ["O", 0.0812, 0.182, 0.8204], ["O", 0.7537, 0.1574, 0.7155], ["Zr", 0.2743, 0.4926, 0.9497], ["O", 0.7033, 0.043, 0.9453], ["O", 0.3285, 0.5857, 0.4666], ["O", 0.0872, 0.264, 0.1327], ["Zr", 0.2676, 0.1837, 0.8271], ["Zr", 0.8691, 0.816, 0.8535], ["Al", 0.4517, 0.8153, 0.1978], ["O", 0.5513, 0.5288, 0.3299], ["O", 0.9637, 0.0593, 0.3345], ["O", 0.4389, 0.1089, 0.8706], ["Zr", 0.2695, 0.296, 0.1442], ["O", 0.3819, 0.7697, 0.7627], ["N", 0.2279, 0.9939, 0.9149], ["O", 0.0979, 0.8853, 0.1613], ["Zr", 0.1443, 0.8486, 0.9856]]}, "run_times": ["r²SCAN and HSE06 on the channel's crystal in our DFT code (4 atoms): 11 s on 16 vCPUs (Intel Xeon).", "melt, quench and vibrations of the glass with PET-MAD, 6 runs (110 atoms): 2,106 to 2,464 s each on 4 vCPUs (AMD EPYC).", "r²SCAN relaxation of the glass in our DFT code, 6 runs (110 atoms): 130 to 495 s each on 16 vCPUs (AMD EPYC, Intel Xeon).", "levels of the glass in our DFT code, once with HSE06 and twice with dielectric-dependent PBE0, 6 runs (110 atoms): 239 to 663 s each on 16 vCPUs (AMD EPYC, Intel Xeon).", "melt and quench of the insulator on the channel with PET-MAD, 10 runs (287 atoms): 683 to 1,564 s each on 16 vCPUs (AMD EPYC, Intel Xeon).", "r²SCAN relaxation of the stack in our DFT code, 10 runs (377 atoms): 298 to 596 s each on 16 vCPUs (AMD EPYC, Intel Xeon)."]}